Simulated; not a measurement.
{"formula": "Tl2GeS3", "space_group": "P-1", "property": "effective masses", "method": {"name": "r²SCAN+rVV10 without spin–orbit coupling or phonons, as the bare bands' conductivity masses, averaged over each edge's carriers at 300 K", "program": "The DFT code and BoltzTraP2 26.3.1", "known_error": "In our tests against HSE06 with spin–orbit coupling, r²SCAN's mean masses were 8% off for the electrons of 12 semiconductors and 13% off for the holes of nine, which were mostly too light."}, "notes": ["A carrier's mass is the harmonic mean over directions.", "The distance to the next band is the least at one k-point, among the states within 0.1 eV of the edge.", "Spin–orbit coupling on its heavy atoms can change the masses markedly.", "Coordinates of k are in the reciprocal axes of the conventional cell.", "The remaining notes are on the crystal's structure and ground state.", "The gap in r²SCAN+rVV10 is typically 20 to 30% too narrow, by our tests."], "caution": "The crystal's structure or ground state is in some doubt; see the notes after the results.", "structure": {"cell": {"a": 6.699, "b": 6.655, "c": 8.385, "alpha": 90.83, "beta": 68.78, "gamma": 67.44}, "sites": [["Tl", "2i", 0.1131, 0.059, 0.1714], ["Tl", "2i", 0.2548, 0.3127, 0.6126], ["Ge", "2i", 0.4307, 0.4527, 0.1862], ["S", "2i", 0.2375, 0.5284, 0.0046], ["S", "2i", 0.2454, 0.7114, 0.4142], ["S", "2i", 0.4907, 0.8842, 0.7663]], "relaxed_in": "r²SCAN+rVV10", "starting_structure": "a calculated one from the Materials Project"}, "values": {"electron_mass_mₑ": 0.51, "electron_masses_by_direction_mₑ": {"at 14° from [01−1]": 0.3, "at 2° from [1−1−1]": 0.68, "at 9° from a": 0.91}, "electron_density_of_states_mass_mₑ": 0.86, "effective_density_of_conduction_states_at_300_K_per_cm3": 2e+19, "conduction_bottom_at": "near k = (−0.02, 0.2, 0.44)", "distance_to_the_next_conduction_band_eV": 0.86, "hole_mass_mₑ": 0.84, "hole_masses_by_direction_mₑ": {"at 9° from a": 0.5, "at 19° from [10−1]": 0.76, "at 9° from the normal to the ac plane": 3.6}, "hole_density_of_states_mass_mₑ": 1.6, "effective_density_of_valence_states_at_300_K_per_cm3": 5e+19, "valence_top_at": "near k = (0.59, 0.34, −0.02)", "distance_to_the_next_valence_band_eV": 0.01}, "ground_state": {"method": "r²SCAN+rVV10", "program": "dft", "energy_above_hull_meV_per_atom": 0, "magnetic_order": "none"}, "notes_on_the_results": {"notes": ["The remaining notes are on the crystal's structure and ground state.", "Learned potentials relaxed some other structures of this formula and put them higher, and DFT didn't calculate them, so one may still be lower."]}, "run_times": {"this_property": ["r²SCAN+rVV10 single point with band energies, 5 runs (12 atoms, 36 k-points): from 10 s (bands at 100 k-points) to 21 s (bands at 320 k-points) on 16 vCPUs (AMD EPYC), summing to 82 s.", "r²SCAN+rVV10 single point with band energies (12 atoms, 36 k-points, bands at 2 k-points): 10 s on 4 vCPUs (AMD EPYC).", "BoltzTraP2, band interpolation and Boltzmann transport (12 atoms, 5 bands, 609 irreducible k-points): 11 s on 4 vCPUs (AMD EPYC).", "Together these used 23 vCPU-minutes."]}}